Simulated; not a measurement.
{"formula": "TiGeO3", "space_group": "I4/m", "property": "quasiparticle band gap", "method": {"name": "G₀W₀ from r²SCAN with the DFT code's correction for the incomplete basis, without phonons or spin–orbit coupling, but for the values that name the coupling", "program": "The DFT code, with the basis correction from", "known_error": "In our tests on 28 compounds of Ti, V or Cr, G₀W₀ from r²SCAN with the basis correction and the self-energy's diagonal alone missed 9 measured band gaps by 0.3 eV on average (by 6% in the median) and by 0.9 at worst, and was too wide in 7 and too narrow in 2. It lay from 0.27 eV below to 2.61 eV above the 19 measured optical gaps, which excitons can lower, and differed from them by 32% in the median. Spin–orbit coupling was included in 24 of those tests."}, "notes": ["For the gap with spin–orbit coupling, each band edge is moved as the coupling moves it in r²SCAN.", "Excitons absorb light below this gap: by some tens of meV in a covalent semiconductor, by up to several tenths of an eV in an oxide, and by 1 to 4 eV where molecular ions or separate groups, such as NO₂⁻ or VO₄³⁻, hold them.", "Coordinates of k are in the reciprocal axes of the conventional cell."], "structure": {"cell": {"a": 12.173, "c": 3.691}, "sites": [["Ti", "8h", 0.0351, 0.3535, 0], ["Ge", "8h", 0.3118, 0.3607, 0], ["O", "8h", 0.0547, 0.763, 0], ["O", "8h", 0.1048, 0.5259, 0], ["O", "8h", 0.1744, 0.2959, 0]], "relaxed_in": "r²SCAN+U+rVV10 (U = 1.4 eV on Ti)", "starting_structure": "a guess, made by putting other elements into another crystal's structure, and relaxing or resizing it with learned potentials"}, "values": {"band_gap_eV": 3.22, "gap_type": "direct", "valence_top_at": "zone-boundary point k = (1, 0, 0)", "conduction_bottom_at": "zone-boundary point k = (1, 0, 0)", "least_direct_gap_eV": 3.22, "numerical_error_eV": 0.25, "quasiparticle_weight_at_valence_top": 0.76, "quasiparticle_weight_at_conduction_bottom": 0.75, "gap_between_the_same_states_in_r²SCAN_eV": 1.87, "gap_between_the_same_states_with_bare_exchange_eV": 12.0, "band_gap_with_spin_orbit_eV": 3.22, "least_direct_gap_with_spin_orbit_eV": 3.22}, "ground_state": {"method": "r²SCAN+U+rVV10", "program": "dft", "energy_above_hull_meV_per_atom": 195, "band_gap_eV": 2.01, "magnetic_order": "none"}, "notes_on_the_results": {"notes": ["G₀W₀ starts from r²SCAN without the U or rVV10, whose gap on this structure is 1.87 eV.", "On 24 k-points, with the screening and the empty bands cut off at 100 eV, G₀W₀'s gap is an unconverged 3.38 eV between the final edge states. Extrapolating the mesh, from 5 and 24 points, changes that by −0.01 eV. The DFT code's own correction for the incomplete basis, taken from two further runs on that finer mesh, one without it and one with it and with the program's own choice of bands and screening cutoff, changes it by −0.14 eV. The numerical error is about ±0.25 eV, mostly from the basis. The basis's share of that error isn't measured for this crystal, but is taken as 40% of the correction, and at least 0.25 eV.", "The compact d levels of Ti converge very slowly with the basis in GW, so where they form a band edge, the gap rests on the DFT code's correction for that basis, and may be off by a few tenths of an eV. Its accuracy isn't established for Ti, where the error may be larger.", "Spin–orbit coupling changes r²SCAN's gap by under 0.02 eV.", "As is usual, this G₀W₀ takes only the self-energy's diagonal, and linearises the quasiparticle equation. The weights Z are from the runs without the basis correction.", "The DFT code gives the quasiparticle levels and their correction for the basis, and our own scripts extrapolate them in k-points and interpolate them onto a denser mesh of k-points.", "The remaining notes are on the crystal's structure and ground state.", "Another structure of this formula, one from the Materials Project in space group R-3, lies 76 meV per atom below the crystal."]}, "run_times": {"this_property": ["G₀W₀@r²SCAN quasiparticle energies with their ground state (20 atoms, 5 k-points, 709 bands, 100 eV screening cutoff): 21 s on 4 vCPUs (AMD EPYC).", "G₀W₀@r²SCAN quasiparticle energies with their ground state (20 atoms, 24 k-points, 709 bands, 100 eV screening cutoff): 22 s on 16 vCPUs (AMD EPYC).", "r²SCAN+U+rVV10 single point with band energies (20 atoms, 135 k-points, bands at 6 k-points): 7 s on 16 vCPUs (AMD EPYC).", "G₀W₀@r²SCAN quasiparticle energies without the basis correction, with their ground state (20 atoms, 24 k-points, 709 bands, 100 eV screening cutoff): 57 s on 4 vCPUs (Intel Xeon).", "G₀W₀@r²SCAN quasiparticle energies with the basis correction, with their ground state (20 atoms, 24 k-points, 487 bands, 101 eV screening cutoff): 57 s on 4 vCPUs (Intel Xeon).", "r²SCAN single point, 2 runs (20 atoms): 7 s (48 k-points) and 12 s (135 k-points) on 4 vCPUs (AMD EPYC).", "r²SCAN single point with band energies (20 atoms, 48 k-points, bands at 36 k-points): 6 s on 16 vCPUs (AMD EPYC).", "r²SCAN single point with band energies (20 atoms, 48 k-points, bands at 3 k-points): 9 s on 4 vCPUs (AMD EPYC).", "r²SCAN+SOC single point with band energies (20 atoms, 48 k-points, with a search for the band edges over many further k-points): 17 s on 16 vCPUs (AMD EPYC).", "Together these used 25 vCPU-minutes."]}}